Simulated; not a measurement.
{"formula": "MgAg5", "space_group": "C2/m", "property": "electric field gradients and quadrupole couplings", "method": {"name": "r²SCAN", "program": "dft", "known_error": "In our tests on 74 crystals, 83 quadrupole couplings of various elements lay typically 10% from the measured ones, and within 25% four times in five, though small ones can be far off."}, "caution": "Some of these results are doubtful; see the notes after them.", "structure": {"cell": {"a": 5.037, "b": 8.736, "c": 5.033, "beta": 109.48}, "sites": [["Mg", "2a", 0, 0, 0], ["Ag", "2d", 0, 0.5, 0.5], ["Ag", "4g", 0, 0.3336, 0], ["Ag", "4h", 0, 0.1667, 0.5]], "relaxed_in": "r²SCAN", "starting_structure": "a calculated one from the Alexandria database"}, "values": {"sites": null}, "ground_state": {"method": "r²SCAN", "program": "dft", "energy_above_hull_meV_per_atom": 7, "magnetic_order": "none"}, "notes_on_the_results": {"notes": ["The gradients are for atoms at rest. Vzz is the tensor's principal value of largest size, in 10²¹ V/m², and η its asymmetry. C_Q is the size of eQVzz/h, for ²⁵Mg, which has spin 5/2 and Q = +199 mb (Stone, IAEA, INDC(NDS)-0833, 2021). A site's number counts its element's sites in the structure's order. None is given as a value, since a gradient at Mg didn't settle.", "The gradient at Mg didn't settle, since its Vzz of about +0.11 changes by 0.04 on a coarser mesh of k-points.", "Vzz at other sites: Ag1 +3.86, Ag2 −2.12, Ag3 +2.14.", "At another element's site that isn't called unsure, a coarser mesh of k-points may change the gradient by up to a quarter, or by 0.04 × 10²¹ V/m² where it is small."]}, "run_times": {"this_property": ["r²SCAN single point with electric field gradients, 2 runs (6 atoms): 20 s (16×16×16 k-mesh) and 23 s (2,028 k-points) on 16 vCPUs."]}}